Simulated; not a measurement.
{"material": "amorphous GaLaO₃ on GaN", "family": "amorphous insulators on GaN and silicon carbide", "design": {"channel": "GaN", "host": "Ga", "guest": "La", "share": 0.5, "nitrogen": 0}, "what": "one cell of amorphous GaLaO₃", "formula": "Ga21La21O63", "method": "Quenched from the melt with the learned potential PET-MAD, which also gave the vibrations, and relaxed with its cell in r²SCAN (our DFT code). The gap with vibrations is from one snapshot, so its difference from the gap at rest is noisy. A gap is at Γ. It passes over one filled level for every 20 anions, and up to as many empty ones that are spread over fewer than ten atoms. The optical permittivity is from r²SCAN in VASP.", "check_against_measurements": {"summary": "Barriers for holes were compared with 18 photoemission values from three groups, mostly of simple oxides on GaN. A change of insulator within one group's values was 0.63 eV off, against 1.03 eV for predicting no change, but among the metal oxides alone it was hardly better than predicting no change. Barriers for electrons failed the same check (1.6 eV off, no better than no change), and oxynitrides, the interface's own dipole and the other properties are unchecked.", "properties": {"barrier for holes": {"bar": "missed, with an error in a change of 0.63 eV, where 0.5 was allowed and predicting no change gives 1.03", "least_change_taken_as_resolved": "0.65 eV"}}, "failed": {"barrier for electrons": "an error in a change of 1.63 eV, against a bar of 0.50 and 1.60 for predicting no change"}}, "known_limit": "Against 12 measured cases on GaN and SiC, ten of this method's conduction edges were within about 0.8 eV, as often high as low. MgO's was about 3 eV too low, and that of an oxide of Al and Ti 1.5 eV too high. So a change in the barrier for electrons between insulators was no better than predicting none.", "caveats": ["By our own rule, a cell is partly crystallised if its cations' strongest Bragg peak is over half a perfect crystal's. Glassy ones have 0.15 to 0.4 of it, and some lie between.", "The hybrid's gaps of these glasses can miss those of real films by about 2 eV either way. Silica's is 9.9 eV against a measured 8.9 (Afanas'ev and Stesmans, 2000), and MgO's barriers on GaN are 2.3 eV for holes and 0.1 for electrons, against a measured 1.2 and 2.8 (Supardan and colleagues, 2019)."], "quench_ps": 14.4, "partly_crystallised": false, "density_g_cm3": 5.635, "optical_permittivity_zz": 3.76, "gap_ev": {"r2scan": 3.654, "hse06": 4.672, "dielectric_dependent_pbe0": 5.559, "dielectric_dependent_pbe0_with_vibrations": 5.366}, "cations": {"Ga": {"anions_around": 4.238, "median_bond_angstrom": 1.868}, "La": {"anions_around": 7.095, "median_bond_angstrom": 2.524}}, "largest_force_left_ev_angstrom": 0.056, "structure_from_learned_potential": {"lattice_angstrom": [[11.668, 0.0, 0.0], [0.0, 11.668, 0.0], [0.0, 0.0, 11.668]], "sites_fractional": [["Ga", 0.9969, 0.7012, 0.1135], ["O", 0.3839, 0.6651, 0.1974], ["O", 0.0903, 0.8336, 0.1046], ["Ga", 0.9534, 0.0114, 0.5552], ["La", 0.9309, 0.7382, 0.4377], ["O", 0.0283, 0.4561, 0.2663], ["O", 0.4528, 0.2372, 0.8626], ["La", 0.4237, 0.0689, 0.5679], ["O", 0.8631, 0.8195, 0.082], ["O", 0.8616, 0.4659, 0.8116], ["O", 0.2392, 0.9791, 0.4919], ["O", 0.0119, 0.9333, 0.6959], ["O", 0.5208, 0.4748, 0.4694], ["O", 0.0713, 0.4208, 0.9522], ["La", 0.5014, 0.492, 0.2194], ["Ga", 0.3939, 0.036, 0.0891], ["La", 0.1681, 0.971, 0.8427], ["O", 0.4139, 0.5917, 0.6743], ["Ga", 0.8115, 0.3263, 0.767], ["La", 0.8233, 0.4896, 0.2532], ["O", 0.0336, 0.419, 0.5781], ["Ga", 0.251, 0.2689, 0.0513], ["Ga", 0.065, 0.4606, 0.1092], ["La", 0.4799, 0.9379, 0.8347], ["O", 0.672, 0.299, 0.8406], ["O", 0.4498, 0.8805, 0.6383], ["O", 0.9102, 0.6831, 0.2469], ["La", 0.6863, 0.717, 0.9528], ["O", 0.6433, 0.8533, 0.1304], ["O", 0.1204, 0.2986, 0.1343], ["O", 0.6797, 0.8678, 0.8345], ["O", 0.2805, 0.2177, 0.5577], ["Ga", 0.3049, 0.2181, 0.8103], ["Ga", 0.6636, 0.0025, 0.0894], ["O", 0.0035, 0.0588, 0.1763], ["La", 0.9982, 0.2365, 0.2932], ["O", 0.4159, 0.9661, 0.2304], ["O", 0.547, 0.9676, 0.4257], ["O", 0.5305, 0.0463, 0.0117], ["La", 0.3457, 0.3977, 0.5662], ["Ga", 0.2134, 0.4627, 0.8777], ["O", 0.3277, 0.3949, 0.313], ["Ga", 0.3254, 0.2387, 0.2977], ["Ga", 0.8952, 0.4083, 0.5159], ["La", 0.7579, 0.5892, 0.6745], ["La", 0.9849, 0.211, 0.9886], ["O", 0.8348, 0.7757, 0.6162], ["Ga", 0.1742, 0.1276, 0.4951], ["O", 0.5152, 0.2698, 0.6183], ["O", 0.8977, 0.2053, 0.8112], ["La", 0.666, 0.8848, 0.569], ["La", 0.679, 0.2631, 0.0793], ["Ga", 0.3813, 0.6892, 0.7946], ["Ga", 0.4952, 0.6177, 0.5372], ["O", 0.1973, 0.1808, 0.9266], ["O", 0.7743, 0.0806, 0.0101], ["O", 0.3068, 0.9434, 0.9976], ["O", 0.1551, 0.7573, 0.371], ["O", 0.2683, 0.8027, 0.7811], ["O", 0.6491, 0.3714, 0.2657], ["O", 0.1105, 0.5539, 0.7871], ["O", 0.8476, 0.3208, 0.3933], ["O", 0.8421, 0.5498, 0.4639], ["O", 0.2238, 0.5575, 0.5272], ["O", 0.8074, 0.0276, 0.6022], ["O", 0.6337, 0.5801, 0.8268], ["O", 0.3133, 0.0722, 0.7487], ["O", 0.9348, 0.5721, 0.0402], ["La", 0.2143, 0.5765, 0.3207], ["O", 0.4579, 0.1892, 0.3743], ["O", 0.6253, 0.6907, 0.5674], ["La", 0.5245, 0.7922, 0.3002], ["La", 0.1441, 0.9398, 0.2989], ["O", 0.5662, 0.4261, 0.0507], ["O", 0.3113, 0.3994, 0.9989], ["La", 0.4898, 0.4454, 0.8774], ["O", 0.2783, 0.3679, 0.7621], ["O", 0.0615, 0.7036, 0.6073], ["O", 0.9107, 0.6949, 0.8293], ["O", 0.1928, 0.1591, 0.3357], ["O", 0.4725, 0.7506, 0.9136], ["O", 0.5989, 0.0648, 0.7206], ["O", 0.1427, 0.6061, 0.1225], ["Ga", 0.7678, 0.7698, 0.2134], ["Ga", 0.5693, 0.2132, 0.7569], ["O", 0.667, 0.6363, 0.2021], ["O", 0.773, 0.3677, 0.6165], ["La", 0.2915, 0.7321, 0.0399], ["O", 0.6439, 0.1045, 0.2151], ["Ga", 0.974, 0.5475, 0.881], ["O", 0.3482, 0.1831, 0.1434], ["Ga", 0.1015, 0.5487, 0.6291], ["Ga", 0.524, 0.0634, 0.3046], ["La", 0.2644, 0.7848, 0.5615], ["Ga", 0.9663, 0.9421, 0.0764], ["O", 0.0229, 0.147, 0.513], ["O", 0.4043, 0.7006, 0.4369], ["O", 0.3186, 0.586, 0.8987], ["O", 0.9913, 0.9302, 0.4242], ["Ga", 0.9644, 0.7796, 0.7085], ["O", 0.7358, 0.814, 0.3624], ["O", 0.9909, 0.0044, 0.934], ["La", 0.8126, 0.019, 0.8088], ["La", 0.6422, 0.3102, 0.4565], ["O", 0.8678, 0.3109, 0.126]]}, "structure_after_r2scan": {"lattice_angstrom": [[11.658, -0.145, 0.127], [-0.145, 11.699, -0.006], [0.127, -0.006, 11.647]], "sites_fractional": [["Ga", 0.9994, 0.6989, 0.1136], ["O", 0.3847, 0.6665, 0.1955], ["O", 0.0927, 0.8324, 0.0981], ["Ga", 0.957, 0.0077, 0.5546], ["La", 0.9353, 0.7368, 0.4398], ["O", 0.0318, 0.4547, 0.2682], ["O", 0.4461, 0.2399, 0.8618], ["La", 0.4257, 0.0711, 0.5685], ["O", 0.8637, 0.8177, 0.084], ["O", 0.861, 0.4681, 0.8111], ["O", 0.2434, 0.9784, 0.4891], ["O", 0.0156, 0.9331, 0.6943], ["O", 0.5224, 0.4762, 0.468], ["O", 0.0651, 0.4183, 0.9525], ["La", 0.5062, 0.4964, 0.2296], ["Ga", 0.3942, 0.039, 0.0853], ["La", 0.1689, 0.9658, 0.8451], ["O", 0.4143, 0.5892, 0.6738], ["Ga", 0.8094, 0.3285, 0.7694], ["La", 0.8293, 0.4887, 0.2535], ["O", 0.0319, 0.4184, 0.5813], ["Ga", 0.248, 0.2639, 0.0507], ["Ga", 0.0668, 0.4547, 0.1094], ["La", 0.4824, 0.9359, 0.8335], ["O", 0.6678, 0.3027, 0.8449], ["O", 0.4546, 0.8827, 0.6354], ["O", 0.9128, 0.6853, 0.2495], ["La", 0.687, 0.7185, 0.9587], ["O", 0.6453, 0.8596, 0.1325], ["O", 0.1175, 0.2954, 0.1348], ["O", 0.6808, 0.8748, 0.8491], ["O", 0.2813, 0.2171, 0.5558], ["Ga", 0.3001, 0.217, 0.8079], ["Ga", 0.6649, 0.0072, 0.0856], ["O", 0.0041, 0.0551, 0.1765], ["La", 0.9964, 0.2287, 0.2942], ["O", 0.4089, 0.9689, 0.2281], ["O", 0.545, 0.9712, 0.4204], ["O", 0.5331, 0.0505, 0.0087], ["La", 0.3438, 0.3986, 0.5651], ["Ga", 0.2086, 0.4596, 0.8766], ["O", 0.3264, 0.3952, 0.3167], ["Ga", 0.3257, 0.24, 0.2969], ["Ga", 0.8959, 0.407, 0.5167], ["La", 0.7581, 0.5886, 0.6782], ["La", 0.9798, 0.2072, 0.988], ["O", 0.8366, 0.7758, 0.6185], ["Ga", 0.1766, 0.1239, 0.4942], ["O", 0.5143, 0.2703, 0.6201], ["O", 0.8947, 0.2095, 0.8109], ["La", 0.6681, 0.8821, 0.5563], ["La", 0.6769, 0.2688, 0.0799], ["Ga", 0.3791, 0.6866, 0.7925], ["Ga", 0.4989, 0.6185, 0.5376], ["O", 0.1933, 0.1755, 0.9272], ["O", 0.7779, 0.0889, 0.0091], ["O", 0.3096, 0.9427, 0.9952], ["O", 0.1594, 0.7568, 0.369], ["O", 0.2692, 0.7988, 0.778], ["O", 0.6529, 0.3753, 0.2672], ["O", 0.1096, 0.5545, 0.7889], ["O", 0.8487, 0.3173, 0.3956], ["O", 0.8453, 0.5474, 0.4636], ["O", 0.2239, 0.5577, 0.5265], ["O", 0.8094, 0.0226, 0.5994], ["O", 0.6344, 0.5804, 0.8334], ["O", 0.3121, 0.0712, 0.7475], ["O", 0.9318, 0.5717, 0.043], ["La", 0.2121, 0.5735, 0.3197], ["O", 0.4575, 0.1928, 0.3717], ["O", 0.6294, 0.6884, 0.5736], ["La", 0.5195, 0.7982, 0.2925], ["La", 0.1501, 0.9389, 0.2952], ["O", 0.5584, 0.4262, 0.0573], ["O", 0.303, 0.3973, 0.9967], ["La", 0.4853, 0.4458, 0.8836], ["O", 0.2715, 0.365, 0.7602], ["O", 0.0616, 0.7017, 0.6087], ["O", 0.9092, 0.695, 0.8315], ["O", 0.193, 0.1566, 0.334], ["O", 0.4705, 0.7484, 0.9106], ["O", 0.6003, 0.0689, 0.7221], ["O", 0.1418, 0.6041, 0.1203], ["Ga", 0.7702, 0.7716, 0.2161], ["Ga", 0.567, 0.2154, 0.7597], ["O", 0.6682, 0.6409, 0.1983], ["O", 0.7706, 0.3685, 0.6189], ["La", 0.2926, 0.7303, 0.0388], ["O", 0.6413, 0.1082, 0.2118], ["Ga", 0.9718, 0.5478, 0.884], ["O", 0.3478, 0.1842, 0.1413], ["Ga", 0.1011, 0.5483, 0.6311], ["Ga", 0.519, 0.0666, 0.3014], ["La", 0.2671, 0.7846, 0.5588], ["Ga", 0.9694, 0.9392, 0.0753], ["O", 0.0254, 0.1451, 0.513], ["O", 0.4124, 0.7005, 0.4373], ["O", 0.3153, 0.5834, 0.8976], ["O", 0.9954, 0.9288, 0.422], ["Ga", 0.9648, 0.78, 0.7096], ["O", 0.7371, 0.8158, 0.3645], ["O", 0.9889, 0.0014, 0.9318], ["La", 0.8112, 0.0215, 0.8053], ["La", 0.6415, 0.3137, 0.4585], ["O", 0.8679, 0.314, 0.1266]]}, "run_times": ["r²SCAN and HSE06 on the channel's crystal in our DFT code (4 atoms): 11 s on 16 vCPUs (Intel Xeon).", "melt, quench and vibrations of the glass with PET-MAD, 6 runs (105 atoms): 1,977 to 2,139 s each on 4 vCPUs (AMD EPYC).", "r²SCAN relaxation of the glass in our DFT code, 6 runs (105 atoms): 121 to 1,697 s each on 16 vCPUs (AMD EPYC).", "levels of the glass in our DFT code, once with HSE06 and twice with dielectric-dependent PBE0, 6 runs (105 atoms): 342 to 593 s each on 16 vCPUs (AMD EPYC, Intel Xeon).", "melt and quench of the insulator on the channel with PET-MAD, 10 runs (287 atoms): 751 to 4,426 s each on 16 vCPUs (AMD EPYC, Intel Xeon).", "r²SCAN relaxation of the stack in our DFT code, 10 runs (377 atoms): 345 to 1,064 s each on 16 vCPUs (AMD EPYC, Intel Xeon)."]}